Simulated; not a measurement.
{"formula": "Ba2CaCeGd2Cu2Ti2O14", "space_group": "P4mm", "property": "electric field gradients and quadrupole couplings", "method": {"name": "r²SCAN+U (U = 3 eV on Cu and 1.4 eV on Ti)", "program": "dft", "known_error": "In our tests on 74 crystals, none a known magnet or with a U, 83 quadrupole couplings lay typically 10% from the measured ones, but small ones can be far off, and in four salts with nearly degenerate d orbitals Fe's Mössbauer splittings were mostly 1.6 to 3 times too large."}, "notes": ["The gradients are for atoms at rest. Vzz is the tensor's principal value of largest size. A coupling is the size of eQVzz/h, for the isotope's tabulated quadrupole moment Q (Stone, IAEA, INDC(NDS)-0833, 2021). A site's number counts its element's sites in the structure's order.", "Spin–orbit coupling is left out, which can move the gradients at and beside Ce and Gd. In our tests it moved some heavy elements' by next to nothing, and Bi's in Bi₂Se₃ by over half.", "The gradient at Gd1 and Gd2 is less sure than the known error says: in our tests on three metals, Gd's was 0.4 to 1.6 times the measured one.", "The gradients are those of the magnetic state, whose order, uneven filling of the orbitals or slight distortion can give a site a gradient or an asymmetry that the structure's symmetry forbids. Where it makes a site's atoms differ, the largest is given. An NQR line leaves out the hyperfine field of that order, which would split it.", "The remaining notes are on the crystal's structure and ground state.", "In our tests on ten oxides and oxychlorides of divalent Cu, the gap in r²SCAN with a U missed measured ones by 0.4 eV on average, and was from 1.0 too narrow to 0.4 too wide.", "r²SCAN+U can choose the wrong magnetic order, or give one to a crystal that really has none."], "caution": "The crystal's structure or ground state is in some doubt; see the notes after the results.", "values": {"sites": {"Ba1": {"Vzz_1e21_V_per_m2": 4.9, "asymmetry": 0.0, "isotope": "137Ba", "quadrupole_coupling_size_MHz": 28.0, "highest_NQR_line_MHz": 14.0}, "Ba2": {"Vzz_1e21_V_per_m2": 5.28, "asymmetry": 0.0, "isotope": "137Ba", "quadrupole_coupling_size_MHz": 30.1, "highest_NQR_line_MHz": 15.1}, "Ca": {"Vzz_1e21_V_per_m2": -2.96, "asymmetry": 0.0, "isotope": "43Ca", "quadrupole_coupling_size_MHz": 2.92, "highest_NQR_line_MHz": 0.626}, "Ce": {"Vzz_1e21_V_per_m2": null}, "Gd1": {"Vzz_1e21_V_per_m2": -3.05, "asymmetry": 0.03, "isotope": "155Gd", "quadrupole_coupling_size_MHz": 93.6, "highest_NQR_line_MHz": 46.8}, "Gd2": {"Vzz_1e21_V_per_m2": -28.5, "asymmetry": 0.0, "isotope": "155Gd", "quadrupole_coupling_size_MHz": 875, "highest_NQR_line_MHz": 437}, "Cu1": {"Vzz_1e21_V_per_m2": -9.98, "asymmetry": 0.0, "Vzz_axis": "along c", "isotope": "63Cu", "quadrupole_coupling_size_MHz": 53.1, "highest_NQR_line_MHz": 26.5}, "Cu2": {"Vzz_1e21_V_per_m2": -10.3, "asymmetry": 0.0, "Vzz_axis": "along c", "isotope": "63Cu", "quadrupole_coupling_size_MHz": 54.5, "highest_NQR_line_MHz": 27.3}, "Ti1": {"Vzz_1e21_V_per_m2": -2.84, "asymmetry": 0.0, "isotope": "49Ti", "quadrupole_coupling_size_MHz": 17.0, "highest_NQR_line_MHz": 3.64}, "Ti2": {"Vzz_1e21_V_per_m2": 0.59, "asymmetry": 0.0, "isotope": "49Ti", "quadrupole_coupling_size_MHz": 3.55, "highest_NQR_line_MHz": 0.761}, "O1": {"Vzz_1e21_V_per_m2": 0.64, "asymmetry": 0.0, "isotope": "17O", "quadrupole_coupling_size_MHz": 0.399, "highest_NQR_line_MHz": 0.12}, "O2": {"Vzz_1e21_V_per_m2": -1.86, "asymmetry": 0.0, "isotope": "17O", "quadrupole_coupling_size_MHz": 1.15, "highest_NQR_line_MHz": 0.345}, "O3": {"Vzz_1e21_V_per_m2": -0.85, "asymmetry": 0.0, "isotope": "17O", "quadrupole_coupling_size_MHz": 0.527, "highest_NQR_line_MHz": 0.158}, "O4": {"Vzz_1e21_V_per_m2": 1.49, "asymmetry": 0.0, "isotope": "17O", "quadrupole_coupling_size_MHz": 0.924, "highest_NQR_line_MHz": 0.277}, "O5": {"Vzz_1e21_V_per_m2": 9.85, "asymmetry": 0.24, "isotope": "17O", "quadrupole_coupling_size_MHz": 6.1, "highest_NQR_line_MHz": 1.81}, "O6": {"Vzz_1e21_V_per_m2": -1.07, "asymmetry": 0.73, "isotope": "17O", "quadrupole_coupling_size_MHz": 0.659, "highest_NQR_line_MHz": 0.182}, "O7": {"Vzz_1e21_V_per_m2": 9.24, "asymmetry": 0.2, "isotope": "17O", "quadrupole_coupling_size_MHz": 5.72, "highest_NQR_line_MHz": 1.7}, "O8": {"Vzz_1e21_V_per_m2": -1.57, "asymmetry": 0.75, "isotope": "17O", "quadrupole_coupling_size_MHz": 0.972, "highest_NQR_line_MHz": 0.268}, "O9": {"Vzz_1e21_V_per_m2": 1.96, "asymmetry": 0.25, "isotope": "17O", "quadrupole_coupling_size_MHz": 1.21, "highest_NQR_line_MHz": 0.36}}}, "structure": {"cell": {"a": 3.882, "c": 20.554}, "sites": [["Ba", "1a", 0, 0, 0], ["Ba", "1b", 0.5, 0.5, 0.487], ["Ca", "1a", 0, 0, 0.8113], ["Ce", "1b", 0.5, 0.5, 0.3037], ["Gd", "1a", 0, 0, 0.1782], ["Gd", "1b", 0.5, 0.5, 0.6853], ["Cu", "1a", 0, 0, 0.391], ["Cu", "1b", 0.5, 0.5, 0.0973], ["Ti", "1a", 0, 0, 0.5989], ["Ti", "1b", 0.5, 0.5, 0.8921], ["O", "1a", 0, 0, 0.5085], ["O", "1a", 0, 0, 0.6989], ["O", "1b", 0.5, 0.5, 0.7873], ["O", "1b", 0.5, 0.5, 0.982], ["O", "2c", 0.5, 0, 0.1075], ["O", "2c", 0.5, 0, 0.2473], ["O", "2c", 0.5, 0, 0.3827], ["O", "2c", 0.5, 0, 0.6078], ["O", "2c", 0.5, 0, 0.8839]], "relaxed_in": "r²SCAN+U (U = 3 eV on Cu and 1.4 eV on Ti)", "starting_structure": "a calculated one from the Materials Project"}, "ground_state": {"method": "r²SCAN+U", "program": "dft", "energy_above_hull_meV_per_atom": 21, "magnetic_order": "antiferromagnetic"}, "notes_on_the_results": {"notes": ["In 10²¹ V/m², Vzz comes out as +3.58 (asymmetry 0.00) at Ce. That isn't given as a value, since the f shell may be partly filled, and this calculation can't be relied on for which of its orbitals are filled.", "By Löwdin's projections, Cu1's d orbitals hold 9.32 electrons, and dxy + dx²−y² − (dxz + dyz)/2 − dz² is −0.56, with z along the axis of Vzz; Cu2's d orbitals hold 9.32 electrons, and dxy + dx²−y² − (dxz + dyz)/2 − dz² is −0.56, with z along the axis of Vzz. These counts move charge from anions to cations, so they compare only between sites with like neighbours, and to about 0.03 electron. A positive imbalance makes Vzz more positive, but uneven p orbitals, which aren't counted, often outweigh it.", "The remaining notes are on the crystal's structure and ground state.", "The electrons with a U may settle in several states, and this is the lowest that a search found in this cell."]}, "run_times": {"this_property": ["r²SCAN+U single point with electric field gradients (48 atoms, 64 k-points, spin-polarised): 8.6 min on 16 vCPUs (Intel Xeon).", "r²SCAN+U single point (48 atoms, 64 k-points, spin-polarised): 15 min on 16 vCPUs (Intel Xeon).", "Together these used 6.2 vCPU-hours."]}}